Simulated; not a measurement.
{"material": "amorphous Al₆₇Y₃₃ oxide", "nominal_atomic_percent": {"Al": 26.8, "O": 60.0, "Y": 13.2}, "how_its_cells_were_made": "The learned potential PET-MAD-S 1.6 cooled 6 melts of about 100 atoms (starting temperature 3500 to 3900 K) at 78 to 85 K/ps, with its pressure corrected to DFT's, to 45% of their starting temperature, and then to 300 K in a few ps. VASP, in r²SCAN+rVV10 without spin, then relaxed each glass's atoms and volume at 0 K. Springs kept the hot anions from pairing. So fast a quench leaves more disorder than a real glass has, and the composition may really crystallise or unmix.", "cell": "Number 5 of 6. One cell's values scatter about the glass's.", "atoms_in_the_cell": {"Al": 27, "O": 60, "Y": 13}, "structure": {"method": "A learned potential's quench, last relaxed in r²SCAN+rVV10 by our DFT code.", "cubic_cell_side_angstrom": 10.756, "positions_angstrom": {"Al": [[8.69, 8.63, 5.65], [6.58, 10.75, 7.0], [7.74, 5.82, 6.22], [2.62, 8.22, 6.99], [9.48, 1.69, 4.59], [4.74, 6.54, 10.71], [4.23, 8.49, 4.22], [7.62, 7.81, 8.37], [9.48, 1.17, 7.25], [10.41, 7.78, 2.94], [10.19, 1.11, 9.86], [2.22, 1.09, 0.59], [1.42, 2.64, 5.55], [4.87, 9.51, 8.92], [7.51, 2.45, 8.99], [9.82, 7.42, 10.54], [10.51, 9.02, 8.1], [5.81, 4.91, 2.22], [2.98, 6.63, 2.53], [0.52, 2.82, 2.51], [6.5, 7.34, 3.9], [1.73, 2.38, 8.58], [4.65, 1.77, 9.93], [3.02, 5.34, 8.3], [7.2, 2.85, 5.5], [10.65, 10.66, 2.0], [6.2, 4.84, 8.66]], "O": [[2.7, 10.21, 0.49], [8.45, 1.69, 10.28], [2.19, 1.09, 4.65], [7.11, 3.94, 1.53], [0.64, 9.25, 2.7], [6.72, 4.52, 5.65], [1.95, 3.71, 2.07], [10.34, 6.02, 3.29], [3.49, 8.34, 2.65], [0.98, 8.87, 6.88], [9.96, 3.43, 1.56], [7.69, 7.26, 5.16], [6.94, 6.37, 7.7], [9.03, 8.35, 7.36], [10.19, 2.34, 8.47], [10.09, 8.36, 4.63], [9.92, 10.66, 0.43], [6.06, 1.51, 5.86], [6.61, 9.23, 8.43], [9.47, 7.65, 1.47], [4.65, 0.56, 3.28], [0.79, 4.11, 6.37], [10.1, 5.65, 10.38], [7.84, 4.03, 8.37], [7.7, 0.98, 7.97], [6.09, 5.7, 10.16], [9.5, 0.66, 3.09], [8.84, 2.5, 6.14], [6.95, 0.11, 1.56], [3.78, 1.9, 0.75], [3.31, 8.75, 8.5], [1.14, 1.21, 1.99], [0.13, 2.75, 4.22], [7.5, 9.95, 5.69], [1.55, 1.63, 7.02], [3.16, 6.13, 9.89], [5.9, 2.89, 9.47], [8.33, 8.06, 9.93], [9.45, 5.72, 6.46], [5.34, 0.11, 10.06], [4.6, 4.8, 7.75], [4.89, 10.49, 7.37], [7.79, 2.24, 3.92], [5.01, 7.01, 4.76], [3.14, 9.05, 5.48], [9.99, 10.64, 8.53], [3.16, 3.22, 5.34], [2.54, 6.02, 4.1], [4.39, 5.9, 1.6], [5.89, 8.95, 3.48], [6.93, 6.23, 2.67], [10.07, 0.39, 5.75], [1.72, 4.17, 8.9], [1.13, 1.69, 10.13], [2.49, 6.44, 6.99], [0.31, 8.17, 9.54], [1.7, 6.77, 1.31], [4.77, 8.32, 10.59], [4.98, 4.01, 3.46], [3.44, 1.88, 8.68]], "Y": [[2.31, 8.28, 10.49], [1.05, 10.01, 4.89], [8.14, 2.1, 1.67], [3.53, 2.43, 3.17], [8.84, 5.41, 1.74], [10.07, 4.46, 8.06], [6.67, 0.22, 3.87], [7.7, 10.22, 10.33], [0.61, 5.88, 5.24], [4.72, 10.02, 1.47], [4.32, 5.05, 5.4], [3.71, 1.24, 6.45], [1.39, 4.88, 0.33]]}}, "density": {"method": "The volume that VASP's r²SCAN+rVV10 gave after the learned potential's quench.", "known_error": "It was 4% from the measured density (root mean square) in 45 oxide glasses and dense films.", "g_per_cm3": 3.8}, "thermal_conductivity": {"method": "Calculated by the harmonic theory of Allen and Feldman, in r²SCAN+rVV10 without spin, by our plane-wave PAW DFT code. That relaxed the cell's atoms again at its volume, to 0.003 eV/Å, and found its force constants by perturbation theory, at 500 eV and Γ. They were interpolated to 4×4×4 wavevectors, with the long-ranged forces of the Born charges. A mode's diffusivity sums its couplings to the others by the heat flux, and we gave that sum's delta function a Gaussian's standard deviation of 1.3 meV, which is four spacings of the lower half of the modes. The modes have Bose–Einstein statistics, and the structure is frozen at every temperature. Anharmonicity, the long free paths of sound waves, any electrons' heat and a film's interfaces are left out.", "known_error": "It usually reads low, and it failed its check on films. For about 55 bulk oxide glasses at room temperature, it gave a median 0.8 of the measured value, and 0.65 to 1.1 for eight in ten. About a quarter of those were measured as diffusivities, which we multiplied by our own heat capacities. For 19 oxide and nitride films the median was 0.8 too, but that range was 0.5 to 1.6, and it predicted the changes between one laboratory's films no better than assuming none. In–Zn and In–Ga–Zn oxides read 0.45 to 0.75, and no oxide of Hf or Zr could be checked. Other temperatures are nearly unchecked, and the cold values can be much lower still, as Si₃N₄'s was at 100 K.", "at_300_k_w_per_m_k": 1.07, "along_x_y_and_z_at_300_k_w_per_m_k": [1.07, 0.964, 1.18], "by_temperature_w_per_m_k": {"100 K": 0.48, "150 K": 0.704, "200 K": 0.867, "250 K": 0.985, "300 K": 1.07, "400 K": 1.18, "500 K": 1.25, "600 K": 1.28}}, "dielectric_response": {"method": "Perturbation theory in r²SCAN+rVV10 by our DFT code, on a shifted 2×2×2 mesh, with the ions' part from the harmonic modes at Γ. One soft mode can dominate that part in a cell.", "known_error": "These weren't themselves checked against measurements. In 356 oxide cells both constants were a median 2% above those of a method in VASP, whose static constant erred by about 25% against measured oxides. That one was 1.6 to 1.8 times too high for five of nine films with much La or Zr, and only 0.4 to 0.6 of the four highest measured constants, those of Nb₂O₅, SrTa₂O₆, LaLuO₃ and a bismuth borate.", "electronic_dielectric_constant": 3.12, "static_dielectric_constant": 10.8, "mean_born_charges_e": {"Al": 2.7, "O": -1.99, "Y": 3.59}}, "run_times": ["r²SCAN+rVV10 relaxation, perturbation theory with a field and Allen–Feldman sums in our DFT code (100 atoms): 408 s on 16 vCPUs (AMD EPYC)."]}